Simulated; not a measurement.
{"formula": "Fe(NH3)2PO4", "space_group": "P2_1/c", "property": "Bader charges", "method": {"name": "r²SCAN+U (U = 2.5 eV on Fe), with Bader's analysis of the density", "program": "our DFT code", "known_error": "In our tests on over 100 crystals, our DFT code's and VASP's mean charges of an element differed by 0.01 e in the median, and by about 0.3 e at most, in perchlorates, where our DFT code's match a calculation with all the electrons."}, "notes": ["A Bader charge is not an oxidation state: in a salt it's usually smaller, and in an alloy it also counts how the atoms share the space.", "Our own script averages the atoms' charges, and gives any maximum of the density on a bond between two like atoms of a non-metal or metalloid to those atoms.", "The remaining notes are on the crystal's structure and ground state.", "In our tests on oxides, the gap in r²SCAN with a U missed measured ones by 0.5 eV on average, and was about as often too wide as too narrow.", "r²SCAN+U can choose the wrong magnetic order, or give one to a crystal that really has none."], "values": {"mean_charges_e": {"Fe": 1.99, "P": 3.88, "O": -1.52, "N": -1.22, "H": 0.44}, "mean_basin_volumes_Å3": {"Fe": 7.8, "P": 2.8, "O": 15.2, "N": 15.0, "H": 3.3}}, "structure": {"cell": {"a": 6.386, "b": 10.148, "c": 9.637, "beta": 128.25}, "sites": [["Fe", "4e", 0.1656, 0.1581, 0.4115], ["P", "4e", 0.209, 0.6619, 0.9592], ["O", "4e", 0.0603, 0.7187, 0.3379], ["O", "4e", 0.126, 0.5353, 0.8468], ["O", "4e", 0.1469, 0.6501, 0.0899], ["O", "4e", 0.4879, 0.1819, 0.4261], ["N", "4e", 0.2336, 0.1439, 0.0126], ["N", "4e", 0.4171, 0.1034, 0.687], ["H", "4e", 0.1444, 0.0778, 0.9111], ["H", "4e", 0.156, 0.1358, 0.0781], ["H", "4e", 0.3261, 0.025, 0.6956], ["H", "4e", 0.4025, 0.5733, 0.7751], ["H", "4e", 0.4328, 0.127, 0.0995], ["H", "4e", 0.4441, 0.1761, 0.77]], "relaxed_in": "r²SCAN+U (U = 2.5 eV on Fe)", "starting_structure": "a calculated one from the Materials Project"}, "ground_state": {"method": "r²SCAN+U", "program": "our DFT code", "energy_above_hull_meV_per_atom": 0, "magnetic_order": "antiferromagnetic"}, "run_times": {"this_property": ["Our DFT code, r²SCAN+U single point with Bader charges (112 atoms, 40 k-points, spin-polarised): 4.1 min on 16 vCPUs (AMD EPYC)."]}}